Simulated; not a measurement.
{"formula": "Sr3CaMn3TiO12", "space_group": "Pma2", "property": "orbital make-up of the electronic states", "method": {"name": "r²SCAN+U (U = 1.7 eV on Mn and 1.4 eV on Ti), with Löwdin's projections of the states", "program": "our DFT code", "known_error": "In our tests on eleven compounds of Cr to Ni, VASP's U, which acts on other orbitals than our DFT code's, gave the d states 1 to 9 points more of the valence edge, in one made the lowest empty state another band's, and moved the d states' centre up by up to 0.4 eV and the anion's p down by up to 0.6 in the five where those were compared, while another choice of orbitals often changes a share by 10 to 60% of itself."}, "notes": ["Our DFT code projects the states on free atoms' orbitals, made orthogonal by Löwdin's method, and our own script averages over energy, so counts and shares are approximate.", "A shell's centre is the mean energy of the middle 80% of its filled states, over all its element's atoms, and its marks are the means around their 10% and 90% points. Its count includes its share of the bonds, so a formally empty shell has one too.", "What a shell has below the lowest energy that is counted, as in the 2s bands of N, O and F, is left out, so its count can be short.", "Energies are from the valence-band top, and states are counted down to −12 eV. A shell may have gaps between its marks, so its centre is a mean and needn't be a level. Weight in a distant band can pull a mark far out, and the centre too.", "The U lowers the filled states of the shell that it acts on and raises the empty ones, so these figures depend on its size.", "The shares of the highest filled and the lowest empty state are means over any states that are degenerate with them. Those within 0.3 eV can differ, since a flatter band nearby can outweigh that state.", "The rest of the states lies in shells that aren't named, such as most elements' outer s, or in no orbital, as between the atoms. Most metals' empty p shells aren't projected on, so their neighbours' counts and shares take in part of that weight.", "The empty d shells of Sr and Ca are projected on for the shares, and not for the counts.", "The d shells of Sr and Ca are wide enough to take in part of the neighbours' states, so their weight in the filled states can be too high.", "The remaining notes are on the crystal's structure and ground state.", "In our tests on oxides, the gap in r²SCAN with a U missed measured ones by 0.5 eV on average, and was about as often too wide as too narrow.", "r²SCAN+U can choose the wrong magnetic order, or give one to a crystal that really has none."], "values": {"filled_shells": {"Mn 3d": {"electrons_per_atom": 4.8, "centre_eV": -4.26, "lower_mark_eV": -5.5, "upper_mark_eV": -1.2}, "Ti 3d": {"electrons_per_atom": 2.0, "centre_eV": -3.46, "lower_mark_eV": -4.9, "upper_mark_eV": -1.5}, "O 2p": {"electrons_per_atom": 5.1, "centre_eV": -2.42, "lower_mark_eV": -5.0, "upper_mark_eV": -0.6}}, "shares_within_0.3_eV_of_the_valence_band_top_percent": {"O 2p": 96, "Sr 4d": 1, "Mn 3d": 1, "Ca 3d": 1, "the rest": 1}, "shares_within_0.3_eV_of_the_conduction_band_bottom_percent": {"Mn 3d": 78, "O 2p": 13, "the rest": 9}, "shares_of_the_highest_filled_state_percent": {"O 2p": 98, "Sr 4d": 1, "the rest": 1}, "shares_of_the_lowest_empty_state_percent": {"Mn 3d": 84, "O 2p": 6, "Sr 4d": 1, "the rest": 9}}, "structure": {"cell": {"a": 7.605, "b": 7.594, "c": 7.659}, "sites": [["Sr", "2c", 0.25, 0.2474, 0.0007], ["Sr", "2c", 0.25, 0.2471, 0.4941], ["Sr", "2c", 0.25, 0.7518, 0], ["Ca", "2c", 0.25, 0.7543, 0.492], ["Mn", "2a", 0, 0, 0.2487], ["Mn", "2a", 0, 0, 0.7451], ["Mn", "2b", 0, 0.5, 0.2482], ["Ti", "2b", 0, 0.5, 0.7441], ["O", "2a", 0, 0, 0.4965], ["O", "2a", 0, 0, 0.9983], ["O", "2b", 0, 0.5, 0.0017], ["O", "2b", 0, 0.5, 0.4925], ["O", "2c", 0.25, 0.53, 0.7406], ["O", "2c", 0.25, 0.478, 0.2476], ["O", "2c", 0.25, 0.9642, 0.7392], ["O", "2c", 0.25, 1.0204, 0.2483], ["O", "4d", -0.0285, 0.7549, 0.7475], ["O", "4d", 0.0257, 0.7507, 0.254]], "relaxed_in": "r²SCAN+U (U = 1.7 eV on Mn and 1.4 eV on Ti)", "starting_structure": "a calculated one from the Materials Project"}, "ground_state": {"method": "r²SCAN+U", "program": "our DFT code", "energy_above_hull_meV_per_atom": 35, "magnetic_order": "antiferromagnetic"}, "run_times": {"this_property": ["Our DFT code, r²SCAN+U single point with density of states, 2 runs (40 atoms, 4×4×4 k-mesh, 8×8×8 k-mesh for the density of states, spin-polarised): 10 to 19 min each on 16 vCPUs.", "Of these, the runs added for the analysis of the shells (methods run: r²SCAN+U) used 5.1 vCPU-hours.", "Of these, the runs added for the analysis of the band edges (methods run: r²SCAN+U) used 2.8 vCPU-hours.", "A calculation may also rest on runs that weren't added for it."]}}